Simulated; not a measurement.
{"formula": "C5H10CuO6", "space_group": "P2_1", "property": "electric field gradients and quadrupole couplings", "method": {"name": "r²SCAN+rVV10", "program": "dft", "known_error": "In our tests on 74 crystals, none a known magnet or with a U, 83 quadrupole couplings lay typically 10% from the measured ones, but small ones can be far off, and in four salts with nearly degenerate d orbitals Fe's Mössbauer splittings were mostly 1.6 to 3 times too large."}, "notes": ["The gradients are for atoms at rest. Vzz is the tensor's principal value of largest size. A coupling is the size of eQVzz/h, for the isotope's tabulated quadrupole moment Q (Stone, IAEA, INDC(NDS)-0833, 2021). A site's number counts its element's sites in the structure's order.", "The gradients are those of the magnetic state, whose order, uneven filling of the orbitals or slight distortion can give a site a gradient or an asymmetry that the structure's symmetry forbids. Where it makes a site's atoms differ, the largest is given. An NQR line leaves out the hyperfine field of that order, which would split it.", "Our tests had no ²H. Where water or a CH₃, NH₃ or NH₄ group turns, a measured coupling is an average, and can be far smaller.", "The remaining notes are on the crystal's structure and ground state.", "r²SCAN binds monovalent Cu in oxides too weakly against divalent Cu and the metal, by about 0.1 eV for each Cu atom in our test against measurement. So it makes Cu₂O unstable against CuO and Cu, though the real one is stable.", "Without a U, the gap in r²SCAN+rVV10 of a compound with moments on an open d shell can be several times too narrow.", "r²SCAN+rVV10 can choose the wrong magnetic order, or give one to a crystal that really has none."], "caution": "Some of these results are doubtful; see the notes after them.", "values": {"sites": {"Cu": {"Vzz_1e21_V_per_m2": -14.1, "asymmetry": 0.12, "Vzz_axis": "at 89° to its shortest bond (to O)", "isotope": "63Cu", "quadrupole_coupling_size_MHz": 75.2, "highest_NQR_line_MHz": 37.7}, "H1": {"Vzz_1e21_V_per_m2": 3.86, "asymmetry": 0.14, "isotope": "2H", "quadrupole_coupling_size_MHz": 0.267, "highest_NQR_line_MHz": 0.21}, "H2": {"Vzz_1e21_V_per_m2": 3.41, "asymmetry": 0.12, "isotope": "2H", "quadrupole_coupling_size_MHz": 0.236, "highest_NQR_line_MHz": 0.184}, "H3": {"Vzz_1e21_V_per_m2": 4.1, "asymmetry": 0.12, "isotope": "2H", "quadrupole_coupling_size_MHz": 0.283, "highest_NQR_line_MHz": 0.221}, "H4": {"Vzz_1e21_V_per_m2": 4.29, "asymmetry": 0.11, "isotope": "2H", "quadrupole_coupling_size_MHz": 0.296, "highest_NQR_line_MHz": 0.231}, "H5": {"Vzz_1e21_V_per_m2": 2.77, "asymmetry": 0.05, "isotope": "2H", "quadrupole_coupling_size_MHz": 0.192, "highest_NQR_line_MHz": 0.146}, "H6": {"Vzz_1e21_V_per_m2": 2.79, "asymmetry": 0.08, "isotope": "2H", "quadrupole_coupling_size_MHz": 0.193, "highest_NQR_line_MHz": 0.148}, "H7": {"Vzz_1e21_V_per_m2": 2.78, "asymmetry": 0.02, "isotope": "2H", "quadrupole_coupling_size_MHz": 0.192, "highest_NQR_line_MHz": 0.145}, "H8": {"Vzz_1e21_V_per_m2": 2.86, "asymmetry": 0.04, "isotope": "2H", "quadrupole_coupling_size_MHz": 0.198, "highest_NQR_line_MHz": 0.15}, "H9": {"Vzz_1e21_V_per_m2": 2.71, "asymmetry": 0.05, "isotope": "2H", "quadrupole_coupling_size_MHz": 0.187, "highest_NQR_line_MHz": 0.143}, "H10": {"Vzz_1e21_V_per_m2": 2.83, "asymmetry": 0.02, "isotope": "2H", "quadrupole_coupling_size_MHz": 0.196, "highest_NQR_line_MHz": 0.148}, "C1": {"Vzz_1e21_V_per_m2": 3.77, "asymmetry": 0.45}, "C2": {"Vzz_1e21_V_per_m2": -0.81, "asymmetry": 0.43}, "C3": {"Vzz_1e21_V_per_m2": 1.71, "asymmetry": 0.02}, "C4": {"Vzz_1e21_V_per_m2": 1.0, "asymmetry": 0.2}, "C5": {"Vzz_1e21_V_per_m2": 3.8, "asymmetry": 0.43}, "O1": {"Vzz_1e21_V_per_m2": 10.3, "asymmetry": 0.87, "isotope": "17O", "quadrupole_coupling_size_MHz": 6.37, "highest_NQR_line_MHz": 1.72}, "O2": {"Vzz_1e21_V_per_m2": 9.7, "asymmetry": 0.97, "isotope": "17O", "quadrupole_coupling_size_MHz": 6.0, "highest_NQR_line_MHz": 1.6}, "O3": {"Vzz_1e21_V_per_m2": -15.3, "asymmetry": 0.73, "isotope": "17O", "quadrupole_coupling_size_MHz": 9.49, "highest_NQR_line_MHz": 2.63}, "O4": {"Vzz_1e21_V_per_m2": -15.0, "asymmetry": 0.75, "isotope": "17O", "quadrupole_coupling_size_MHz": 9.31, "highest_NQR_line_MHz": 2.57}, "O5": {"Vzz_1e21_V_per_m2": 10.2, "asymmetry": 0.96, "isotope": "17O", "quadrupole_coupling_size_MHz": 6.33, "highest_NQR_line_MHz": 1.69}, "O6": {"Vzz_1e21_V_per_m2": 9.81, "asymmetry": 0.94, "isotope": "17O", "quadrupole_coupling_size_MHz": 6.07, "highest_NQR_line_MHz": 1.62}}}, "structure": {"cell": {"a": 7.053, "b": 5.501, "c": 9.532, "beta": 102.99}, "sites": [["Cu", "2a", 0.2146, -0.0165, 0.3969], ["H", "2a", -0.0247, 0.6783, 0.9037], ["H", "2a", 0.0605, 0.6845, 0.1395], ["H", "2a", 0.2333, 0.162, 0.0828], ["H", "2a", 0.1947, 0.5189, 0.2498], ["H", "2a", 0.2255, 0.2055, 0.793], ["H", "2a", 0.2877, 0.22, 0.6239], ["H", "2a", 0.2642, 0.8301, 0.9391], ["H", "2a", 0.3661, 0.5638, 0.8824], ["H", "2a", 0.4745, 0.1983, 0.7818], ["H", "2a", 0.488, 0.3251, 0.0648], ["C", "2a", 0.1172, 0.7786, 0.6445], ["C", "2a", 0.3201, 0.8591, 0.7268], ["C", "2a", 0.3272, 0.1396, 0.7309], ["C", "2a", 0.3684, 0.7613, 0.8799], ["C", "2a", 0.4667, 0.7715, 0.6403], ["O", "2a", 0.0147, 0.6564, 0.7129], ["O", "2a", 0.0557, 0.8337, 0.5146], ["O", "2a", 0.1057, 0.2082, 0.028], ["O", "2a", 0.1657, 0.6875, 0.2263], ["O", "2a", 0.3825, 0.1619, 0.2916], ["O", "2a", 0.4387, 0.8138, 0.5077]], "relaxed_in": "r²SCAN+rVV10", "starting_structure": "a measured one from the Crystallography Open Database"}, "ground_state": {"method": "r²SCAN+rVV10", "program": "dft", "energy_above_hull_meV_per_atom": 119, "magnetic_order": "ferromagnetic", "kind_of_order_is_decided_in_this_method": false}, "notes_on_the_results": {"notes": ["Among the atoms of Cu, Vzz lies along 2 different directions.", "By Löwdin's projections, Cu's d orbitals hold 9.27 electrons, and dxy + dx²−y² − (dxz + dyz)/2 − dz² is −0.62, with z along the axis of Vzz. These counts move charge from anions to cations, so they compare only between sites with like neighbours, and to about 0.03 electron. A positive imbalance makes Vzz more positive, but uneven p orbitals, which aren't counted, often outweigh it.", "Where the asymmetry is near 1, Vzz's sign and axis say little.", "The remaining notes are on the crystal's structure and ground state.", "Its volume ends 5% smaller than in the measured structure from which it began. The calculation leaves out thermal and zero-point expansion.", "The magnetic order is undecided, since the lowest states are too close to rank with confidence."]}, "run_times": {"this_property": ["r²SCAN+rVV10 single point with electric field gradients (44 atoms, 120 k-points, spin-polarised): 70 s on 16 vCPUs (AMD EPYC).", "r²SCAN+rVV10 single point (44 atoms, 120 k-points, spin-polarised): 1.7 min on 16 vCPUs (AMD EPYC).", "Together these used 46 vCPU-minutes."]}}